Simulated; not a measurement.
{"series": "Ru(Cp)* → Ru(cyclo[CCHCHCHCH])* + H* (Cp is cyclopentadienyl, C5H5) on Ru(0001)", "what_changes": "the layer that covers the face", "about": "These values are gathered from the members' own records, and the series may have further members that aren't given here. A pair of members is compared in the methods that have both. The methods disagree on it if two put it in opposite orders, each by more than any stated margin, and it's otherwise too close to tell if one is within that margin. Signs are counted likewise. A percentage is null where the mean size is within the margin. Agreement between methods doesn't show that they're right.", "quantities": [{"quantity": "the top above the reactants, in eV", "methods_and_checks": ["Plane-wave PAW DFT. rev-vdW-DF2 made the structures and vibrations, from starts that learned potentials proposed, and r²SCAN+rVV10, optB88-vdW and RPBE are single points on those structures. optB88-vdW is close kin to rev-vdW-DF2, so their agreement shows little. RPBE has no dispersion, so it binds large fragments too weakly, to the slab and to each other. A star marks what is adsorbed. Energies are electronic, with no zero-point energy unless they say so. PET-MAD ran with D3 dispersion. A covered cell keeps its whole layer, and no barrier to getting through that is counted. Against 15 barriers of small molecules on Ru, Rh, Ir and NiAl, derived from measurements (three are those of functionals that match molecular beams, one of them RPBE), the mean absolute error was 0.41 eV (46% of the mean size) in rev-vdW-DF2, 0.50 (55%) in r²SCAN+rVV10, 0.35 (39%) in optB88-vdW and 0.16 (18%) in RPBE. On average rev-vdW-DF2 put the 7 from the gas 0.56 eV (77%) too low, the 5 splittings on the surface 0.29 eV (31%) too low and the 3 recombinations 0.28 eV (22%) too high. In rev-vdW-DF2, 29 differences between them of over 0.2 eV (0.87 on average) were 58% off, and 86% had the right sign. So rev-vdW-DF2 missed our pass mark (0.2 eV and 25%, with differences under 50% off and 85% right in sign). RPBE met it. Trends between faces are barely tested. No measured case had a halogen, a precursor or a large ligand, or was on Mo or a silicide. That check is of clean faces. Among spectators only two values were checked, water's binding among O on Ru and CO's barrier to burning among O on Rh (with 0.44 of a layer, against the measured 0.5), and the mean absolute error was 0.18 eV (20% of the mean size) in rev-vdW-DF2, 0.33 (37%) in r²SCAN+rVV10, 0.18 (21%) in optB88-vdW and 0.27 (30%) in RPBE. These are too few for a pass."], "members": [{"member": "none", "rev-vdW-DF2": 0.96, "r²SCAN+rVV10": 0.98, "optB88-vdW": 1.08, "RPBE": 1.27}, {"member": "CN*, 4 in the cell, or 3.9 a nm²", "note": "Its own record lists doubts.", "rev-vdW-DF2": 0.96, "r²SCAN+rVV10": 1.05, "optB88-vdW": 1.14, "RPBE": 1.47}, {"member": "N*, 4 in the cell, or 3.9 a nm²", "note": "Its own record lists doubts. ", "rev-vdW-DF2": 1.16, "r²SCAN+rVV10": 1.19, "optB88-vdW": 1.28, "RPBE": 1.48}, {"member": "O*, 4 in the cell, or 3.9 a nm²", "note": "Its own record lists doubts.", "rev-vdW-DF2": 0.95, "r²SCAN+rVV10": 0.97, "optB88-vdW": 1.08, "RPBE": 1.33}], "agreement": {"margin": 0.05, "all methods but RPBE": {"on_each_member's_sign": {"agree": 4, "disagree": 0}, "on_each_pair's_order": {"agree": 3, "disagree": 0, "too_close_to_tell": 3}}, "all methods": {"on_each_member's_sign": {"agree": 4, "disagree": 0}, "on_each_pair's_order": {"agree": 2, "disagree": 0, "too_close_to_tell": 4}}, "r²SCAN+rVV10 against rev-vdW-DF2": {"on_each_member's_sign": {"agree": 4, "disagree": 0}, "on_each_pair's_order": {"agree": 3, "disagree": 0, "too_close_to_tell": 3}, "mean_difference": 0.04, "mean_absolute_difference_as_percent_of_the_mean_size": 4.0, "mean_absolute_difference_in_changes_between_members_as_percent_of_their_mean_size": 34.9}, "optB88-vdW against rev-vdW-DF2": {"on_each_member's_sign": {"agree": 4, "disagree": 0}, "on_each_pair's_order": {"agree": 3, "disagree": 0, "too_close_to_tell": 3}, "mean_difference": 0.138, "mean_absolute_difference_as_percent_of_the_mean_size": 13.6, "mean_absolute_difference_in_changes_between_members_as_percent_of_their_mean_size": 30.2}, "RPBE against rev-vdW-DF2": {"on_each_member's_sign": {"agree": 4, "disagree": 0}, "on_each_pair's_order": {"agree": 2, "disagree": 0, "too_close_to_tell": 4}, "mean_difference": 0.38, "mean_absolute_difference_as_percent_of_the_mean_size": 37.7, "mean_absolute_difference_in_changes_between_members_as_percent_of_their_mean_size": 104.8}}}]}